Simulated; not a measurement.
{"formula": "La5FeAg2", "space_group": "Pbam", "property": "Bader charges", "method": {"name": "r²SCAN, with Bader's analysis of the density", "program": "our DFT code", "known_error": "In our tests on over 100 crystals, our DFT code's and VASP's mean charges of an element differed by 0.01 e in the median, and by about 0.3 e at most, in perchlorates, where our DFT code's match a calculation with all the electrons."}, "notes": ["Sites are numbered by element in the order of the structure's list, and are given only where an element's atoms differ by 0.05 e or more.", "A Bader charge is not an oxidation state: in a salt it's usually smaller, and in an alloy it also counts how the atoms share the space.", "Our own script averages the atoms' charges, and gives any maximum of the density on a bond between two like atoms of a non-metal or metalloid to those atoms.", "Electrons between the atoms, as in an electride, count as an atom's unless the density has a maximum there.", "The remaining notes are on the crystal's structure and ground state.", "r²SCAN puts the magnetic metals Cr, Fe and Co too low in energy beside many of their compounds, so one that has been made can seem unstable, most of all where that element is among its competing phases.", "r²SCAN can give a metal moments that are too large, or that the real one lacks, and can choose the wrong order."], "caution": "The crystal's structure or ground state is in some doubt; see the notes after the results.", "values": {"mean_charges_e": {"La": 0.94, "Fe": -1.68, "Ag": -1.52}, "charges_of_unlike_sites_e": {"La1": 0.93, "La2": 0.9, "La3": 0.98}, "mean_basin_volumes_Å3": {"La": 27.9, "Fe": 27.4, "Ag": 34.2}}, "structure": {"cell": {"a": 8.037, "b": 11.78, "c": 4.972}, "sites": [["La", "2a", 0, 0, 0], ["La", "4g", 0.1304, 0.3116, 0], ["La", "4h", 0.1853, 0.5777, 0.5], ["Fe", "2c", 0, 0.5, 0], ["Ag", "4h", 0.0833, 0.8398, 0.5]], "relaxed_in": "r²SCAN", "starting_structure": "a calculated one from the Alexandria database"}, "ground_state": {"method": "r²SCAN", "program": "our DFT code", "energy_above_hull_meV_per_atom": 73, "magnetic_order": "antiferromagnetic"}, "notes_on_the_results": {"notes": ["The remaining notes are on the crystal's structure and ground state.", "The crystal's relaxation moved far from the starting structure."]}, "run_times": {"this_property": ["Our DFT code, r²SCAN single point with Bader charges, 2 runs (32 atoms, 120 k-points, spin-polarised): 5.9 to 8.8 min each on 16 vCPUs (AMD EPYC)."]}}